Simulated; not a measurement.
{"material": "amorphous SiO₂/largely crystalline HfO₂ with an oxide layer of 75% Sr and 25% Mo", "family": "dipole layers between amorphous silica and largely crystalline hafnia", "design": {"dopant": "Sr", "codopant": "Mo", "share": 25}, "added_cations_1e14_per_cm2": {"Mo": 1.81, "Sr": 5.44}, "method": "Learned potentials made this structure. NEP89 quenched the two films, and PET-MAD relaxed them, and then, with every mass set to 25 u, melted the middle of the stack at 5000 K, held it at 3200 K for 4.5 ps, cooled it to 1400 K in 9 ps and then to 100 K, and relaxed it. r²SCAN at 500 eV (PAW, Γ point, dipole correction) then relaxed it for up to 12 steps, towards 0.12 eV/Å. Atoms tagged 0 stayed where the potentials put them, and those tagged 2 moved as one body. The undoped stacks' and crystalline oxides' values were calculated beforehand in the DFT code, with the same PAW files. A threshold shift is the vacuum step of a blank, which is the same stack with a layer of HfO₂, less this stack's.", "check_against_measurements": "This method missed its check: for six elements, differences between mean shifts were 0.32 V off, where 0.25 was allowed and predicting no change gives 0.44. That supports a large change's direction, and not its size. The other quantities are unchecked. No measured shift was compared for Mo. Measured with Sr alone, in other stacks: the most negative of five caps of unknown dose (Kirsch et al., Applied Physics Letters, 2008), whose shifts were 0.25 to 0.6 V in size (Sivasubramani et al., VLSI Symposium 2007).", "limits": "There is no silicon channel, gate metal or fixed charge, and the layer was put at the interface by hand. The potentials have no explicit long-range electrostatics. PET-MAD's energies favour large dipoles more than r²SCAN's do, so it probably exaggerates differences between layers. The slab's free faces can set its gap. The melt's height is fixed by an assumed volume for each oxide, which the added thickness mostly repeats.", "note": "This is one small glass. Its step scatters from glass to glass by 0.6 to 1.2 V, depending on the layer, so only the mean of many is a prediction. A state's shares are as the DFT code divides it among the atoms, and another division would give other shares.", "zero_of_the_shifts": "The blank only adds HfO₂ to HfO₂, which should shift nothing, yet its vacuum step lies 0.26 ± 0.05 V from that of the stack with no layer, for an unknown cause. So the zero of these shifts is unsure by about that much, and those from the blank were mostly more negative than the measured ones.", "threshold_shift_of_all_cells_V": {"mean": -0.851, "standard_error": 0.081, "cells": 127, "mean_from_the_stack_with_no_layer": -0.588}, "r2SCAN": {"vacuum_step_hafnia_less_silica_eV": -0.611, "slab_gap_eV": 1.509, "highest_filled_state_shares": {"O": 0.94, "Si": 0.05, "Hf": 0.0, "Sr": 0.01, "Mo": 0.0}, "lowest_empty_state_shares": {"O": 0.38, "Si": 0.03, "Hf": 0.0, "Sr": 0.0, "Mo": 0.6}, "threshold_shift_V": -1.029, "largest_force_left_eV_per_angstrom": 0.071, "dopants": {"Mo": {"effective_coordination_number": 4.33, "oxygen_bond_angstrom": 1.815, "share_of_its_oxygens_on_Si": 0.4, "share_of_its_oxygens_on_Hf": 0.4}, "Sr": {"effective_coordination_number": 5.19, "oxygen_bond_angstrom": 2.535, "share_of_its_oxygens_on_Si": 0.25, "share_of_its_oxygens_on_Hf": 0.71}}, "Si_O_Si_bridges": 43, "oxygens_on_one_Si": 10, "O_O_bonds": 0}, "HSE06_on_that_structure": {"vacuum_step_hafnia_less_silica_eV": -0.713, "slab_gap_eV": 2.621}, "structure_from_the_learned_potentials": {"cell_angstrom": [10.5, 10.5, 30.0], "elements": "O O Si O Si O Si O O O O Si O Si O O Si O O O O O O Si O O O O Si O O O Si Si Si O O Si O O Si O Si O O Si Si O O Si O Si Si O Si Si O O O O O O O O O O O Si O O Si Si O O Hf Hf O O O Hf Hf O O O O Hf Hf O Hf O Hf Hf O O O O O O O Hf Hf O O O O O O O O O Hf Hf O O O Hf Hf O O Hf O Hf O O O O Hf O Hf Hf O Hf Hf O O O O O Hf O Hf O O O O O O O Sr O O Sr O O Sr O Mo O O Mo Sr Sr Sr O", "tags": "00001100111011010101000000110000100001011011001110101111010001100100101011122122111212212221211121221111211112211212122221222111222112221212122111111111111111111111", "positions_angstrom": [[2.664, 7.051, 7.7], [5.564, 3.476, 8.171], [6.219, 0.589, 7.201], [2.446, 10.055, 9.111], [5.854, 3.578, 11.426], [8.616, 0.911, 10.56], [6.163, 3.412, 6.67], [1.375, 8.033, 5.667], [5.223, 7.772, 12.339], [6.733, 6.932, 10.309], [0.824, 2.659, 15.113], [8.824, 4.387, 7.489], [5.794, 5.176, 11.86], [5.969, 0.868, 12.324], [7.292, 1.156, 8.313], [10.134, 3.612, 12.87], [5.41, 6.345, 6.177], [4.139, 6.841, 10.163], [6.736, 7.254, 5.868], [0.393, 10.442, 10.292], [0.376, 8.959, 7.918], [8.032, 5.595, 8.168], [9.531, 3.603, 8.729], [0.558, 3.048, 8.751], [3.46, 4.846, 8.749], [6.916, 9.828, 6.466], [5.81, 2.481, 12.651], [6.065, 0.722, 10.701], [0.179, 8.973, 6.32], [4.008, 6.889, 5.483], [3.392, 2.081, 8.771], [5.607, 4.732, 5.853], [0.97, 3.742, 11.854], [7.649, 8.38, 6.659], [3.836, 6.4, 8.627], [9.908, 4.815, 6.348], [5.872, 1.86, 6.204], [9.57, 10.267, 11.173], [5.21, 6.528, 7.776], [9.182, 8.71, 11.105], [8.724, 0.379, 13.822], [7.77, 8.082, 8.269], [5.406, 6.662, 11.182], [2.222, 3.165, 12.581], [9.162, 8.438, 6.021], [3.307, 0.58, 8.149], [7.886, 6.795, 9.217], [8.877, 1.869, 14.462], [0.858, 5.426, 11.457], [0.934, 4.253, 6.242], [9.922, 0.185, 12.732], [4.21, 3.451, 9.035], [7.279, 1.51, 9.917], [5.517, 8.592, 14.726], [1.059, 9.33, 9.348], [4.576, 8.886, 13.462], [0.987, 2.714, 5.621], [4.5, 3.399, 10.6], [1.383, 4.032, 7.772], [1.86, 5.415, 5.609], [4.829, 0.07, 7.897], [0.892, 3.084, 10.33], [7.094, 3.078, 10.446], [2.594, 0.757, 6.694], [7.766, 3.491, 6.689], [7.306, 0.292, 13.031], [0.278, 0.039, 5.814], [2.464, 6.873, 6.08], [4.743, 10.459, 12.849], [0.528, 1.597, 8.002], [9.964, 3.171, 14.461], [1.073, 1.298, 6.473], [2.85, 10.337, 17.056], [7.885, 10.422, 20.627], [6.117, 6.934, 18.804], [2.551, 8.742, 24.096], [1.081, 8.745, 22.703], [9.27, 4.224, 15.526], [9.052, 8.753, 22.496], [2.553, 1.74, 24.096], [9.206, 8.858, 20.394], [10.318, 3.39, 20.856], [7.776, 3.457, 20.588], [1.406, 10.494, 24.517], [7.536, 5.508, 19.236], [2.552, 5.238, 24.094], [10.469, 3.492, 22.98], [3.837, 2.17, 15.711], [7.806, 5.244, 24.08], [3.85, 6.991, 24.466], [5.215, 6.993, 22.99], [8.864, 1.678, 20.351], [3.849, 10.491, 24.471], [2.04, 4.819, 19.515], [5.124, 10.328, 20.777], [0.29, 10.211, 16.532], [9.052, 1.743, 22.498], [6.746, 6.636, 16.948], [1.084, 5.241, 22.697], [5.213, 10.492, 22.993], [9.135, 4.972, 20.402], [4.478, 2.54, 18.535], [2.505, 7.256, 20.204], [10.349, 0.026, 20.849], [3.798, 8.746, 22.51], [2.393, 10.21, 19.75], [7.434, 8.212, 19.655], [4.843, 3.707, 20.853], [4.899, 8.622, 18.658], [6.327, 8.744, 22.697], [5.216, 3.492, 22.99], [9.36, 8.908, 16.766], [7.053, 1.65, 19.092], [6.33, 1.741, 22.704], [9.912, 1.485, 18.635], [10.471, 6.993, 22.979], [1.02, 0.254, 18.286], [9.102, 6.996, 24.448], [6.659, 10.49, 24.515], [7.804, 8.744, 24.082], [9.055, 5.245, 22.495], [3.724, 5.432, 20.391], [1.405, 3.493, 24.517], [9.101, 10.495, 24.459], [3.802, 1.739, 22.51], [7.161, 3.763, 17.369], [6.469, 10.153, 19.163], [10.413, 8.585, 18.664], [7.807, 1.742, 24.086], [10.467, 10.495, 22.983], [3.85, 3.488, 24.466], [3.725, 8.901, 20.363], [6.223, 3.571, 19.185], [6.33, 5.244, 22.696], [6.66, 3.496, 24.511], [1.408, 6.99, 24.512], [5.026, 7.023, 20.835], [9.1, 3.494, 24.451], [1.06, 6.643, 18.946], [3.801, 5.239, 22.51], [8.368, 5.366, 17.071], [1.083, 1.744, 22.701], [6.661, 6.994, 24.51], [9.981, 5.262, 18.446], [5.452, 0.453, 17.364], [7.922, 9.828, 17.697], [9.212, 6.384, 10.118], [9.929, 7.107, 12.95], [2.604, 2.235, 20.441], [1.186, 7.999, 10.333], [4.892, 5.302, 18.764], [1.487, 4.071, 16.965], [3.049, 8.852, 13.895], [2.092, 1.955, 18.05], [8.102, 1.636, 16.841], [10.057, 6.899, 20.774], [10.418, 7.007, 11.314], [9.171, 7.043, 16.128], [8.65, 9.706, 14.925], [3.896, 1.355, 17.242], [2.352, 1.164, 13.86], [7.556, 7.546, 14.235], [3.584, 8.189, 16.258], [1.909, 6.637, 17.25]]}, "structure_after_r2SCAN": {"cell_angstrom": [10.5, 10.5, 30.0], "elements": "O O Si O Si O Si O O O O Si O Si O O Si O O O O O O Si O O O O Si O O O Si Si Si O O Si O O Si O Si O O Si Si O O Si O Si Si O Si Si O O O O O O O O O O O Si O O Si Si O O Hf Hf O O O Hf Hf O O O O Hf Hf O Hf O Hf Hf O O O O O O O Hf Hf O O O O O O O O O Hf Hf O O O Hf Hf O O Hf O Hf O O O O Hf O Hf Hf O Hf Hf O O O O O Hf O Hf O O O O O O O Sr O O Sr O O Sr O Mo O O Mo Sr Sr Sr O", "tags": "00001100111011010101000000110000100001011011001110101111010001100100101011122122111212212221211121221111211112211212122221222111222112221212122111111111111111111111", "positions_angstrom": [[2.664, 7.051, 7.7], [5.564, 3.476, 8.171], [6.219, 0.589, 7.201], [2.446, 10.055, 9.111], [5.858, 3.603, 11.419], [8.61, 0.95, 10.535], [6.163, 3.412, 6.67], [1.375, 8.033, 5.667], [5.224, 7.809, 12.293], [6.728, 6.92, 10.286], [0.756, 2.706, 15.032], [8.824, 4.387, 7.489], [5.775, 5.195, 11.843], [5.973, 0.904, 12.298], [7.292, 1.156, 8.313], [10.156, 3.669, 12.712], [5.41, 6.345, 6.177], [4.133, 6.856, 10.152], [6.736, 7.254, 5.868], [0.375, 10.495, 10.224], [0.376, 8.959, 7.918], [8.032, 5.595, 8.168], [9.531, 3.603, 8.729], [0.558, 3.048, 8.751], [3.46, 4.846, 8.749], [6.916, 9.828, 6.466], [5.85, 2.511, 12.641], [6.054, 0.769, 10.672], [0.179, 8.973, 6.32], [4.008, 6.889, 5.483], [3.392, 2.081, 8.771], [5.607, 4.732, 5.853], [1.037, 3.79, 11.797], [7.649, 8.38, 6.659], [3.836, 6.4, 8.627], [9.908, 4.815, 6.348], [5.872, 1.86, 6.204], [9.568, 10.3, 11.12], [5.21, 6.528, 7.776], [9.198, 8.742, 11.059], [8.742, 0.48, 13.723], [7.77, 8.082, 8.269], [5.404, 6.678, 11.168], [2.257, 3.209, 12.576], [9.162, 8.438, 6.021], [3.307, 0.58, 8.149], [7.899, 6.795, 9.221], [8.834, 2.009, 14.267], [0.918, 5.469, 11.393], [0.934, 4.253, 6.242], [9.948, 0.252, 12.655], [4.21, 3.451, 9.035], [7.274, 1.549, 9.904], [5.58, 8.694, 14.639], [1.051, 9.355, 9.339], [4.6, 8.937, 13.396], [0.987, 2.714, 5.621], [4.506, 3.395, 10.596], [1.383, 4.032, 7.772], [1.86, 5.415, 5.609], [4.829, 0.07, 7.897], [0.96, 3.095, 10.298], [7.095, 3.118, 10.422], [2.594, 0.757, 6.694], [7.766, 3.491, 6.689], [7.313, 0.292, 12.974], [0.278, 0.039, 5.814], [2.464, 6.873, 6.08], [4.734, 10.506, 12.792], [0.528, 1.597, 8.002], [9.96, 3.276, 14.296], [1.073, 1.298, 6.473], [3.209, 10.366, 16.983], [8.218, 10.51, 20.44], [6.417, 7.037, 18.611], [2.913, 8.838, 23.869], [1.442, 8.842, 22.475], [9.295, 4.425, 15.239], [9.413, 8.85, 22.268], [2.915, 1.837, 23.868], [9.531, 8.951, 20.168], [10.641, 3.485, 20.631], [8.09, 3.56, 20.378], [1.767, 10.59, 24.289], [7.836, 5.62, 19.026], [2.914, 5.335, 23.866], [10.83, 3.588, 22.753], [3.994, 2.189, 15.51], [8.167, 5.34, 23.853], [4.212, 7.087, 24.238], [5.577, 7.089, 22.763], [9.18, 1.778, 20.145], [4.21, 10.588, 24.244], [2.352, 4.897, 19.339], [5.468, 10.426, 20.567], [0.695, 10.31, 16.332], [9.414, 1.839, 22.271], [6.991, 6.726, 16.716], [1.445, 5.337, 22.47], [5.574, 10.589, 22.765], [9.447, 5.051, 20.187], [4.774, 2.611, 18.326], [2.867, 7.362, 19.891], [10.694, 0.122, 20.584], [4.159, 8.843, 22.282], [2.733, 10.341, 19.621], [7.757, 8.291, 19.459], [5.168, 3.805, 20.632], [5.231, 8.743, 18.453], [6.689, 8.84, 22.469], [5.578, 3.588, 22.762], [9.737, 9.031, 16.59], [7.361, 1.74, 18.918], [6.691, 1.837, 22.476], [10.22, 1.602, 18.426], [10.832, 7.089, 22.751], [1.321, 0.337, 18.166], [9.464, 7.092, 24.221], [7.021, 10.587, 24.287], [8.166, 8.84, 23.854], [9.417, 5.341, 22.268], [4.048, 5.54, 20.174], [1.767, 3.589, 24.289], [9.462, 10.592, 24.231], [4.163, 1.836, 22.282], [7.433, 3.848, 17.187], [6.8, 10.246, 18.977], [10.79, 8.673, 18.457], [8.168, 1.838, 23.858], [10.829, 10.592, 22.756], [4.211, 3.584, 24.238], [4.056, 9.011, 20.16], [6.519, 3.65, 18.986], [6.691, 5.34, 22.468], [7.022, 3.592, 24.284], [1.769, 7.086, 24.284], [5.368, 7.117, 20.609], [9.462, 3.59, 24.224], [1.356, 6.678, 18.745], [4.163, 5.335, 22.282], [8.621, 5.47, 16.9], [1.445, 1.84, 22.473], [7.023, 7.091, 24.282], [10.274, 5.299, 18.234], [5.823, 0.57, 17.117], [8.351, 9.932, 17.608], [9.229, 6.412, 10.111], [10.03, 7.196, 12.932], [2.962, 2.356, 20.233], [1.211, 8.05, 10.34], [5.19, 5.399, 18.544], [1.775, 4.073, 16.791], [3.08, 8.866, 13.839], [2.394, 2.008, 17.865], [8.393, 1.719, 16.692], [10.4, 6.986, 20.537], [10.458, 7.04, 11.293], [9.457, 7.171, 16.024], [8.79, 9.862, 14.875], [4.221, 1.395, 17.048], [2.306, 1.132, 13.893], [7.628, 7.63, 14.336], [3.742, 8.184, 16.17], [2.125, 6.604, 17.016]]}, "run_times": ["melt and quench of 2 cells with the learned potential PET-MAD, 64 runs (164 atoms): 2,013 to 4,847 s each on 4 vCPUs (AMD EPYC, Intel Xeon).", "r²SCAN relaxation, 128 runs (164 atoms): 104 to 1,006 s each on 16 vCPUs (AMD EPYC, Intel Xeon).", "HSE06 single point, 4 runs (164 atoms): 482 to 941 s each on 16 vCPUs (AMD EPYC, Intel Xeon)."]}